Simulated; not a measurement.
{"formula": "YbB12", "space_group": "Fm-3m", "property": "magnetic ground state among collinear orders", "method": {"name": "r²SCAN", "program": "dft", "known_error": "On compounds of Ce, Yb and the actinides in our tests, it told rightly whether a magnet has a net moment or is an antiferromagnet in 29 of 41, and gave moments to 30 of 43 that have no magnetic order."}, "notes": ["The moments are spins alone, and a site's is that within a sphere whose radius is about 0.4 of its atom's shortest bond.", "The values with spin–orbit coupling rest on a further run, with no atom moved and the spins started along c. All the others leave it out.", "r²SCAN binds trivalent Yb too weakly, by about 0.6 eV for each Yb atom beyond its usual error, and divalent YbCl₂ by 0.4, in our tests against measurement. It also puts Yb's filled 4f levels too high, which narrows the gap of a compound of divalent Yb or closes it."], "caution": "Some of these results are doubtful; see the notes after them.", "structure": {"cell": {"a": 7.464}, "sites": [["Yb", "4a", 0, 0, 0], ["B", "48i", 0.5, 0.1688, 0.1688]], "relaxed_in": "r²SCAN", "starting_structure": "a measured one from the Crystallography Open Database"}, "values": {"magnetic_order": "antiferromagnetic", "kind_of_order_is_decided_in_this_method": true, "net_moment_μB_per_formula_unit": 0.0, "site_moments_μB": {"Yb": [0.31, -0.31]}, "with_spin_orbit": {"sizes_of_spin_moments_μB": {"Yb": 0.14}}, "without_it_on_the_same_k_points": {"sizes_of_spin_moments_μB": {"Yb": 0.26}}, "list_of_orders": [{"order": "the ground state's order (spins opposed in half of the Yb–Yb pairs at 5.28 Å and all at 7.46 Å)", "energy_meV_per_magnetic_atom": -4.8}, {"order": "spins opposed in 2/3 of the Yb–Yb pairs at 5.28 Å and 1/3 at 7.46 Å", "energy_meV_per_magnetic_atom": -2.9}, {"order": "spins opposed in 2/3 of the Yb–Yb pairs at 5.28 Å and none at 7.46 Å", "energy_meV_per_magnetic_atom": -0.1}, {"order": "parallel spins", "energy_meV_per_magnetic_atom": 0}]}, "ground_state": {"method": "r²SCAN", "program": "dft", "energy_above_hull_meV_per_atom": 33}, "notes_on_the_results": {"notes": ["By their coarse meshes of k-points, the list's energies can be several meV off.", "Spins are opposed in half of the Yb–Yb pairs at 5.28 Å and in all at 7.46 Å. The spins form alternating (111) layers, 4.3 Å apart. DFT often gives a metal weak moments that the real one lacks, so this one's may not be real.", "This is the lowest state found from five collinear starts. The list's distances and energies, per Yb, are from rougher runs with fewer k-points, on the structure relaxed from parallel spins. With the full k-points, and relaxed only where that promised a gain, this state lies 5.1 meV per Yb below parallel spins. Relaxing this order promised next to no gain, so its structure is the one to which the parallel start relaxed. The list leaves out the state without moments, which lies at +6.3."]}}